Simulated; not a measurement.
{"material": "amorphous SiO₂/largely crystalline HfO₂ with an oxide layer of 75% W and 25% Ce", "family": "dipole layers between amorphous silica and largely crystalline hafnia", "design": {"dopant": "W", "codopant": "Ce", "share": 25}, "added_cations_1e14_per_cm2": {"Ce": 1.81, "W": 5.44}, "method": "Learned potentials made this structure. NEP89 quenched the two films, and PET-MAD relaxed them, and then, with every mass set to 25 u, melted the middle of the stack at 5000 K, held it at 3200 K for 4.5 ps, cooled it to 1400 K in 9 ps and then to 100 K, and relaxed it. r²SCAN at 500 eV (PAW, Γ point, dipole correction) then relaxed it for up to 12 steps, towards 0.12 eV/Å. Atoms tagged 0 stayed where the potentials put them, and those tagged 2 moved as one body. The undoped stacks' and crystalline oxides' values were calculated beforehand in the DFT code, with the same PAW files. A threshold shift is the vacuum step of a blank, which is the same stack with a layer of HfO₂, less this stack's.", "check_against_measurements": "This method missed its check: for six elements, differences between mean shifts were 0.32 V off, where 0.25 was allowed and predicting no change gives 0.44. That supports a large change's direction, and not its size. The other quantities are unchecked. No measured shift was compared for Ce. No measured shift was compared for W.", "limits": "There is no silicon channel, gate metal or fixed charge, and the layer was put at the interface by hand. The potentials have no explicit long-range electrostatics. PET-MAD's energies favour large dipoles more than r²SCAN's do, so it probably exaggerates differences between layers. The slab's free faces can set its gap. The melt's height is fixed by an assumed volume for each oxide, which the added thickness mostly repeats.", "note": "This is one small glass. Its step scatters from glass to glass by 0.6 to 1.2 V, depending on the layer, so only the mean of many is a prediction. A state's shares are as the DFT code divides it among the atoms, and another division would give other shares.", "zero_of_the_shifts": "The blank only adds HfO₂ to HfO₂, which should shift nothing, yet its vacuum step lies 0.26 ± 0.05 V from that of the stack with no layer, for an unknown cause. So the zero of these shifts is unsure by about that much, and those from the blank were mostly more negative than the measured ones.", "threshold_shift_of_all_cells_V": {"mean": -0.38, "standard_error": 0.066, "cells": 123, "mean_from_the_stack_with_no_layer": -0.108}, "r2SCAN": {"vacuum_step_hafnia_less_silica_eV": -1.287, "slab_gap_eV": 1.2, "highest_filled_state_shares": {"O": 0.94, "Si": 0.0, "Hf": 0.04, "W": 0.02, "Ce": 0.0}, "lowest_empty_state_shares": {"O": 0.04, "Si": 0.0, "Hf": 0.0, "W": 0.0, "Ce": 0.95}, "threshold_shift_V": -0.609, "largest_force_left_eV_per_angstrom": 1.263, "dopants": {"Ce": {"effective_coordination_number": 5.56, "oxygen_bond_angstrom": 2.283, "share_of_its_oxygens_on_Si": 0.42, "share_of_its_oxygens_on_Hf": 0.08}, "W": {"effective_coordination_number": 4.42, "oxygen_bond_angstrom": 1.836, "share_of_its_oxygens_on_Si": 0.08, "share_of_its_oxygens_on_Hf": 0.54}}, "Si_O_Si_bridges": 43, "oxygens_on_one_Si": 10, "O_O_bonds": 0}, "structure_from_the_learned_potentials": {"cell_angstrom": [10.5, 10.5, 30.0], "elements": "O O O O Si Si O Si Si Si Si O O Si O O O O Si O O O Si O O O Si Si O Si Si Si Si O O O O Si O O O Si O Si O O O O Si O O O O O O Si Si O Si O O O O O Si O O O O Si O O Hf O O O O O O O O O O O O O O Hf O Hf O Hf O O Hf O O O O O Hf Hf O Hf O O O O O Hf O Hf Hf Hf O Hf O Hf O Hf O O O O O O Hf Hf Hf O Hf O O O Hf Hf Hf O O O O Hf Hf O W O O O O O O O O O W Ce O O O W O O O O O O O W O O O W W Ce", "tags": "111001101011111101001001001001000101011101111011100000110100111010100101112111121122211222112212121121212222222112221212121211122212112121121112111111111111111111111111111111", "positions_angstrom": [[2.07, 2.903, 10.182], [0.249, 5.773, 13.865], [2.794, 3.279, 12.833], [1.158, 9.436, 7.138], [10.282, 9.322, 7.945], [6.492, 9.246, 13.593], [1.184, 1.416, 12.115], [3.871, 9.848, 6.453], [2.508, 2.22, 11.588], [7.702, 5.45, 6.404], [3.938, 0.096, 9.332], [3.971, 7.444, 10.57], [1.579, 5.159, 11.215], [7.806, 6.965, 11.735], [1.368, 7.837, 10.901], [9.175, 1.7, 11.299], [6.388, 6.367, 6.205], [10.41, 9.278, 12.43], [8.786, 3.986, 8.797], [4.925, 8.612, 6.283], [10.337, 4.309, 9.266], [4.45, 1.598, 8.774], [5.206, 7.167, 6.966], [7.294, 8.173, 12.695], [5.641, 7.363, 8.531], [8.546, 9.056, 5.365], [3.617, 8.146, 13.903], [4.771, 2.083, 7.261], [7.656, 3.997, 5.67], [1.389, 4.382, 9.805], [1.164, 9.407, 5.527], [3.706, 4.853, 7.861], [9.131, 0.048, 5.768], [4.698, 5.123, 9.211], [3.899, 6.18, 6.925], [7.971, 3.716, 10.17], [9.299, 10.493, 7.397], [7.781, 2.569, 11.306], [3.07, 9.003, 12.615], [0.392, 0.263, 16.453], [9.624, 7.906, 7.484], [10.382, 8.545, 10.963], [3.307, 6.632, 13.453], [5.415, 0.72, 11.357], [5.241, 10.115, 10.176], [0.422, 7.996, 5.119], [2.738, 9.979, 10.284], [6.498, 6.488, 10.851], [5.193, 6.574, 9.86], [3.931, 3.467, 7.029], [6.352, 2.299, 7.129], [4.395, 0.877, 6.218], [0.125, 0.099, 5.061], [2.744, 9.601, 5.268], [5.544, 5.877, 20.491], [10.181, 1.932, 12.55], [9.46, 7.758, 5.848], [9.088, 7.536, 10.892], [7.792, 2.586, 6.475], [8.871, 6.288, 5.628], [6.492, 1.753, 10.804], [3.654, 2.666, 16.618], [8.398, 5.688, 12.57], [8.246, 1.367, 5.486], [2.827, 8.528, 11.044], [8.867, 2.793, 7.686], [10.225, 3.559, 12.87], [2.251, 5.004, 8.56], [7.91, 5.144, 8.01], [9.442, 4.876, 13.511], [3.472, 9.816, 8.041], [10.333, 9.406, 9.563], [2.006, 5.215, 13.167], [8.189, 4.396, 19.381], [1.453, 9.493, 24.936], [0.801, 3.871, 19.97], [8.883, 6.196, 16.959], [0.36, 9.474, 20.994], [8.284, 7.856, 19.201], [6.696, 5.994, 24.939], [0.457, 8.715, 18.26], [2.983, 4.411, 15.014], [1.768, 7.742, 23.119], [9.511, 9.498, 24.886], [9.507, 6.002, 24.894], [2.023, 7.662, 20.099], [3.268, 9.599, 21.205], [5.548, 0.745, 24.508], [4.298, 4.252, 22.926], [8.14, 5.998, 23.417], [8.373, 6.157, 21.29], [4.051, 7.616, 20.776], [4.298, 0.745, 22.921], [7.024, 4.247, 23.123], [7.272, 6.07, 19.496], [7.023, 0.746, 23.123], [8.567, 1.733, 16.495], [4.254, 6.005, 24.884], [3.27, 0.772, 19.116], [8.882, 2.456, 21.276], [5.552, 4.246, 24.511], [1.651, 5.608, 19.673], [7.022, 7.747, 23.126], [4.477, 4.108, 20.703], [1.771, 0.745, 23.119], [9.55, 0.746, 22.933], [9.51, 2.496, 24.888], [6.697, 9.497, 24.939], [1.768, 4.249, 23.113], [2.886, 9.494, 23.403], [4.255, 9.497, 24.876], [9.588, 0.645, 20.753], [4.441, 4.742, 17.092], [0.305, 0.744, 24.514], [9.549, 4.249, 22.934], [5.548, 7.746, 24.512], [6.119, 4.052, 15.848], [0.306, 4.245, 24.515], [10.254, 6.351, 19.144], [0.303, 7.743, 24.517], [0.529, 0.824, 19.27], [1.452, 5.991, 24.937], [8.186, 9.693, 21.172], [1.453, 2.498, 24.93], [9.737, 1.131, 13.887], [3.123, 2.534, 21.258], [1.845, 9.685, 19.558], [2.888, 5.996, 23.406], [8.138, 9.496, 23.415], [4.255, 2.497, 24.875], [9.6, 4.327, 20.798], [6.697, 2.496, 24.935], [5.734, 8.548, 20.302], [3.138, 5.764, 21.284], [8.14, 2.496, 23.414], [9.958, 7.582, 20.822], [2.887, 2.498, 23.401], [0.197, 2.863, 17.53], [4.926, 2.06, 14.244], [9.55, 7.743, 22.933], [0.442, 5.978, 21.419], [4.412, 1.038, 20.88], [7.159, 9.497, 19.356], [4.297, 7.745, 22.923], [4.744, 1.393, 17.84], [4.217, 6.736, 16.565], [10.427, 8.083, 15.706], [2.871, 8.643, 15.258], [4.962, 3.085, 18.597], [3.548, 8.532, 18.512], [5.172, 8.523, 14.26], [6.059, 1.327, 16.691], [5.659, 2.568, 21.096], [6.911, 6.642, 15.062], [3.341, 2.579, 14.758], [0.615, 9.87, 14.38], [3.933, 1.44, 11.503], [2.179, 1.27, 14.616], [1.443, 6.245, 17.301], [9.991, 1.315, 17.584], [5.745, 0.578, 19.225], [7.52, 2.904, 12.872], [6.314, 5.64, 17.678], [5.905, 10.476, 12.677], [5.988, 8.765, 17.423], [8.635, 4.437, 14.887], [8.605, 0.514, 18.898], [7.435, 5.386, 16.05], [3.946, 10.43, 16.767], [7.366, 10.07, 14.657], [3.467, 4.994, 18.843], [10.498, 7.227, 17.31], [4.304, 8.57, 16.9], [7.339, 1.749, 14.751]]}, "structure_after_r2SCAN": {"cell_angstrom": [10.5, 10.5, 30.0], "elements": "O O O O Si Si O Si Si Si Si O O Si O O O O Si O O O Si O O O Si Si O Si Si Si Si O O O O Si O O O Si O Si O O O O Si O O O O O O Si Si O Si O O O O O Si O O O O Si O O Hf O O O O O O O O O O O O O O Hf O Hf O Hf O O Hf O O O O O Hf Hf O Hf O O O O O Hf O Hf Hf Hf O Hf O Hf O Hf O O O O O O Hf Hf Hf O Hf O O O Hf Hf Hf O O O O Hf Hf O W O O O O O O O O O W Ce O O O W O O O O O O O W O O O W W Ce", "tags": "111001101011111101001001001001000101011101111011100000110100111010100101112111121122211222112212121121212222222112221212121211122212112121121112111111111111111111111111111111", "positions_angstrom": [[2.038, 2.879, 10.141], [0.264, 5.688, 13.777], [2.766, 3.23, 12.778], [1.158, 9.436, 7.138], [10.282, 9.322, 7.945], [6.506, 9.267, 13.557], [1.142, 1.364, 12.047], [3.871, 9.848, 6.453], [2.465, 2.175, 11.533], [7.702, 5.45, 6.404], [3.911, 0.109, 9.321], [3.921, 7.442, 10.495], [1.605, 5.144, 11.186], [7.777, 6.962, 11.702], [1.318, 7.801, 10.825], [9.116, 1.621, 11.211], [6.388, 6.367, 6.205], [10.345, 9.283, 12.312], [8.786, 3.986, 8.797], [4.925, 8.612, 6.283], [10.33, 4.311, 9.267], [4.45, 1.598, 8.774], [5.206, 7.167, 6.966], [7.307, 8.179, 12.674], [5.641, 7.363, 8.531], [8.546, 9.056, 5.365], [3.594, 8.14, 13.763], [4.771, 2.083, 7.261], [7.656, 3.997, 5.67], [1.383, 4.369, 9.782], [1.164, 9.407, 5.527], [3.706, 4.853, 7.861], [9.131, 0.048, 5.768], [4.697, 5.113, 9.204], [3.899, 6.18, 6.925], [7.959, 3.702, 10.157], [9.299, 10.493, 7.397], [7.742, 2.522, 11.245], [3.018, 9.008, 12.505], [0.214, 0.174, 16.217], [9.624, 7.906, 7.484], [10.334, 8.509, 10.887], [3.35, 6.626, 13.298], [5.39, 0.698, 11.316], [5.201, 10.084, 10.151], [0.422, 7.996, 5.119], [2.672, 9.987, 10.225], [6.444, 6.49, 10.864], [5.169, 6.571, 9.842], [3.931, 3.467, 7.029], [6.352, 2.299, 7.129], [4.395, 0.877, 6.218], [0.125, 0.099, 5.061], [2.744, 9.601, 5.268], [5.418, 5.607, 20.401], [10.131, 1.892, 12.446], [9.46, 7.758, 5.848], [9.036, 7.518, 10.816], [7.792, 2.586, 6.475], [8.871, 6.288, 5.628], [6.431, 1.755, 10.741], [3.734, 2.629, 16.481], [8.398, 5.675, 12.493], [8.246, 1.367, 5.486], [2.77, 8.519, 10.94], [8.867, 2.793, 7.686], [10.176, 3.521, 12.696], [2.251, 5.004, 8.56], [7.91, 5.144, 8.01], [9.44, 4.822, 13.399], [3.472, 9.816, 8.041], [10.312, 9.429, 9.546], [2.046, 5.191, 13.114], [8.106, 4.459, 19.009], [1.328, 9.296, 24.658], [0.511, 3.786, 19.467], [8.92, 6.234, 16.634], [0.298, 9.222, 20.515], [8.291, 7.684, 18.933], [6.57, 5.798, 24.661], [0.927, 8.68, 17.616], [3.146, 4.402, 14.893], [1.642, 7.546, 22.841], [9.386, 9.301, 24.608], [9.382, 5.805, 24.616], [2.224, 7.479, 19.698], [3.316, 9.409, 20.905], [5.423, 0.548, 24.23], [4.173, 4.055, 22.648], [8.015, 5.802, 23.139], [8.194, 5.993, 21.034], [4.07, 7.367, 20.522], [4.173, 0.548, 22.643], [6.898, 4.05, 22.845], [7.028, 6.079, 19.317], [6.897, 0.55, 22.845], [8.691, 2.08, 16.571], [4.129, 5.808, 24.606], [3.217, 0.623, 18.775], [8.757, 2.253, 20.926], [5.427, 4.05, 24.233], [1.567, 5.47, 19.44], [6.897, 7.55, 22.848], [4.39, 3.864, 20.505], [1.646, 0.548, 22.841], [9.425, 0.55, 22.655], [9.384, 2.3, 24.61], [6.572, 9.3, 24.661], [1.643, 4.052, 22.835], [2.761, 9.298, 23.125], [4.13, 9.301, 24.598], [9.491, 0.431, 20.439], [4.356, 4.87, 16.738], [0.18, 0.548, 24.236], [9.424, 4.052, 22.656], [5.422, 7.549, 24.234], [6.148, 3.999, 15.709], [0.181, 4.049, 24.237], [10.498, 6.603, 18.682], [0.178, 7.547, 24.239], [0.506, 0.792, 19.029], [1.327, 5.795, 24.659], [8.126, 9.434, 20.891], [1.327, 2.302, 24.652], [9.714, 1.142, 13.811], [2.986, 2.334, 20.958], [1.898, 9.479, 19.197], [2.763, 5.8, 23.128], [8.013, 9.3, 23.137], [4.13, 2.3, 24.597], [9.393, 4.143, 20.479], [6.571, 2.299, 24.657], [5.817, 8.02, 19.775], [2.985, 5.536, 21.014], [8.015, 2.299, 23.136], [9.707, 7.464, 20.513], [2.762, 2.301, 23.123], [0.815, 2.704, 16.948], [4.972, 1.978, 14.13], [9.425, 7.547, 22.655], [0.244, 5.836, 21.004], [4.319, 0.858, 20.64], [7.141, 9.343, 18.928], [4.172, 7.548, 22.645], [4.743, 1.33, 17.685], [4.208, 6.77, 16.151], [10.281, 8.19, 15.29], [2.786, 8.659, 15.062], [4.886, 2.869, 18.649], [3.671, 8.558, 18.155], [5.138, 8.554, 14.196], [6.177, 1.356, 16.671], [5.562, 2.354, 21.037], [6.877, 6.533, 14.803], [3.409, 2.516, 14.642], [0.68, 9.85, 14.191], [3.888, 1.39, 11.453], [2.249, 1.204, 14.519], [1.377, 6.124, 16.435], [10.223, 1.428, 17.36], [5.663, 0.323, 19.081], [7.5, 2.842, 12.813], [6.225, 5.718, 17.437], [5.915, 10.447, 12.604], [6.118, 8.724, 17.091], [8.632, 4.34, 14.755], [8.59, 0.252, 18.62], [7.43, 5.371, 15.891], [4.092, 10.432, 16.391], [7.334, 10.108, 14.641], [3.385, 4.952, 18.464], [10.617, 7.207, 16.833], [4.401, 8.606, 16.569], [7.472, 1.821, 14.777]]}, "run_times": ["melt and quench of 2 cells with the learned potential PET-MAD, 64 runs (174 atoms): 2,205 to 5,605 s each on 4 vCPUs (AMD EPYC, Intel Xeon).", "r²SCAN relaxation, 128 runs (174 atoms): 479 to 16,549 s each on 16 vCPUs (AMD EPYC, Intel Xeon).", "HSE06 single point, 4 runs (174 atoms): 662 to 1,140 s each on 16 vCPUs (AMD EPYC, Intel Xeon)."]}